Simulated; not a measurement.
{"formula": "ZnAu2(CN)8·8H2O", "space_group": "P-1", "property": "spin–orbit splittings at the band edges", "method": {"name": "r²SCAN with spin–orbit coupling", "program": "dft", "known_error": "In our tests on 11 semiconductors with no atom heavier than tellurium, r²SCAN's split-off energies were typically 5% under the measured ones (in Carrier and Wei, arXiv:cond-mat/0403409), while its gaps are usually too narrow, and its spin splittings have had only one test against measurement (Sakano et al., arXiv:1205.3005)."}, "notes": ["The bands, and so the gap, were made self-consistent with spin–orbit coupling, with no atom moved.", "The crystal has an inversion, which with time reversal keeps every level twofold, so no band's spins are split.", "Coordinates of k are in the reciprocal axes of the conventional cell.", "The remaining notes are on the crystal's structure and ground state.", "In our tests on compounds of Rh, Ir, Pd, Pt or Au with oxygen or a halogen, the gap in r²SCAN+rVV10 was typically 30 to 50% narrower than HSE06's, which may itself be too wide."], "structure": {"cell": {"a": 6.369, "b": 8.289, "c": 10.159, "alpha": 93.61, "beta": 104.89, "gamma": 99.47}, "sites": [["Zn", "1a", 0, 0, 0], ["Au", "1f", 0.5, 0, 0.5], ["Au", "1g", 0, 0.5, 0.5], ["C", "2i", 0.01, 0.4241, 0.6832], ["C", "2i", 0.0966, 0.7309, 0.5893], ["C", "2i", 0.3233, 0.0063, 0.3081], ["C", "2i", 0.4531, 0.2246, 0.5519], ["O", "2i", 0.015, 0.2547, 0.0304], ["O", "2i", 0.2613, 0.0286, 0.9123], ["O", "2i", 0.3974, 0.4476, 0.163], ["O", "2i", 0.4153, 0.7034, 1.0026], ["N", "2i", 0.0214, 0.3826, 0.7906], ["N", "2i", 0.1523, 0.8645, 0.642], ["N", "2i", 0.2242, 0.0099, 0.1966], ["N", "2i", 0.4291, 0.3553, 0.5835], ["H", "2i", 0.0194, 0.3016, 0.9439], ["H", "2i", 0.1461, 0.3202, 0.0986], ["H", "2i", 0.2307, 0.995, 0.8148], ["H", "2i", 0.2672, 0.7299, 0.9751], ["H", "2i", 0.3834, 0.1249, 0.9384], ["H", "2i", 0.405, 0.6181, 0.065], ["H", "2i", 0.4701, 0.4932, 0.2575], ["H", "2i", 0.4975, 0.3906, 0.1259]], "relaxed_in": "r²SCAN+rVV10", "starting_structure": "a calculated one from the Materials Cloud three-dimensional crystals database, as copied in the data set Massive Atomic Diversity"}, "values": {"r²SCAN_gap_without_the_coupling_eV": 3.99, "r²SCAN_gap_with_the_coupling_eV": 4.0, "valence_top_at": "zone-boundary point k = (−0.5, 0.5, 0.5)", "conduction_bottom_at": "zone-boundary point k = (0.5, 0, 0)", "valence_spin_splitting_meV": 0, "valence_spin_splitting_coefficient_α_eV_Å": 0, "conduction_spin_splitting_meV": 0, "conduction_spin_splitting_coefficient_α_eV_Å": 0}, "ground_state": {"method": "r²SCAN+rVV10", "program": "dft", "energy_above_hull_meV_per_atom": 298, "magnetic_order": "none"}, "notes_on_the_results": {"notes": ["Without the coupling, neither edge is a threefold level that lies clear of the other bands, so no split-off energy is given."]}, "run_times": {"this_property": ["r²SCAN single point, 2 runs (43 atoms): 6 s (24 k-points) and 52 s (90 k-points) on 16 vCPUs.", "r²SCAN single point with band energies, 3 runs (43 atoms, 24 k-points): from 12 s (bands at 62 k-points) to 14 s (bands at 82 k-points) on 16 vCPUs (AMD EPYC), summing to 39 s.", "r²SCAN+SOC single point with band energies (43 atoms, 24 k-points, with a search for the band edges over many further k-points): 25 s on 16 vCPUs (AMD EPYC).", "Together these used 33 vCPU-minutes."]}}